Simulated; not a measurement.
{"step": "Si–H → bare Si + H in a nearby bond", "site": "a dangling bond on Si, backed by three Si", "place": "0.6 Å into the Si from interface 1, the upper (001) face of Si under HfSiO₄", "stack": "HfSiO₄ on Si(001)", "series": ["H that leaves one passivated site, to end in a nearby bond (at H114, a dangling bond on Si, backed by three Si) in a stack of HfSiO₄ on Si(001), by the charge", "the step X–H → bare X + H in a nearby bond (X is the site's own atom), at the dangling bonds in a stack of HfSiO₄ on Si(001)"], "model": "The clean cell has 234 atoms and is 10.9 × 10.9 Å in the plane. It repeats 17 Å of Si and 16 Å of amorphous HfSiO₄, with no vacuum. The cell is a periodic stack of 17 Å of Si(001), at its own r²SCAN lattice in the plane, and 16 Å of amorphous HfSiO₄, of about 5.5 g/cm³. The channel's two faces have 24 Si–O and 4 Si–H bonds, and 2 Si–Si between their own atoms. The film has just enough oxygen to close every shell. The learned potentials NEP89 and PET-MAD melted the film and cooled it over about 160 ps, with restraints that kept the faces' chosen bonds, the layers and a small dipole, and kept it from crystallising. It was chosen from several such quenches for a clean gap and a weak field in the channel, in r²SCAN. r²SCAN made and undid 24 defects in it, to let it settle, and relaxed its atoms and its period. A real interface has many local structures, and this is only one model.", "method": "Plane-wave PAW DFT in our DFT code, with waves that fade out about a cutoff of 510 eV and end at 561, the one k-point (¼, ¼, ¼) and 0.01 eV of Gaussian smearing. A model of springs sketched routes for this step, with its possible partners and the sides from which they meet. A learned potential followed those, and proposed 4 routes. The meta-GGA r²SCAN took a single point at each one's top, and relaxed the ends of each, with all atoms free in a fixed lattice. It ran a climbing-image nudged elastic band of five inner images on 3 of them, and the one with about the lowest top is given, with a preference for the named bonds and for low ends. The screened hybrid HSE06 then relaxed that route's ends and band again. The values in the double range-separated hybrid HISS are single points on HSE06's structures. The values in the GGA RPBE are single points on r²SCAN's structures. The periodic images of each stage's fitted dipole are removed by this study's own model of layered dielectrics. Every functional's start, top and end were solved with a search for lower electronic states. This is one step at one site of one model, and another mechanism can be lower. The energies have no vibrations, tunnelling or temperature.", "known_errors": "Against 10 measured activation energies of H₂'s reaction with dangling bonds and of the H's loss, with zero-point terms, HSE06 was 0.35 eV off on average (16% of their size). That missed our marks, but beat predicting no change between like cases. The others' mean misses were: HISS 0.36 eV (17%), r²SCAN 0.39 eV (18%). At the Si and Ge of a channel, its barriers counted from H₂ in the gas were on average 0.33 eV too low (21%), and its energies to free an H atom 0.48 eV too high (18%). Some of the measured barriers count from H₂ dissolved in the oxide, which could move that first error by 0.1 eV (6%) either way. Those are all in Si, SiGe, SiC or SiO₂, and no other material's, passivant's or step's energy was checked. In 162 cases drawn at random, a wider search from another seed found a top over 0.1 eV lower in r²SCAN for 11, by up to 1.05 eV (65% of its barrier). In 124 cases, VASP's r²SCAN barrier on the same structures differed by 0.01 eV on average (0.9%).", "conventions": "The reaction energy is the end's less the start's. Each is this route's own local minimum, with the reactants or the products side by side, and their lowest form can lie well under it. Atoms keep their numbers in the clean stack, but for added ones and the site's own H, which follow those, and z runs across the layers. Each near atom is given in one periodic image, so a bond may cross the cell's edge. An IAO charge is an atom's charge in our DFT code's intrinsic atomic orbitals.", "bonds_in_HSE06": {"broken": ["Si93–Si102", "Si103–H235"], "formed": ["Si93–H235", "Si102–H235"]}, "barrier_eV": {"HSE06": 2.54, "HISS": 2.82, "r²SCAN": 2.43, "RPBE": 2.28}, "reverse_barrier_eV": {"HSE06": 0.99, "HISS": 1.12, "r²SCAN": 0.94, "RPBE": 0.82}, "reaction_energy_eV": {"HSE06": 1.55, "HISS": 1.7, "r²SCAN": 1.48, "RPBE": 1.45}, "agreement_of_the_functionals": {"spread_of_the_barrier": "0.54 eV, or 21% of HSE06's barrier", "all_give_the_reaction_energy_one_sign": true}, "paths": {"HSE06": {"distance_along_it_angstrom": [0.0, 0.63, 1.2, 1.88, 2.45, 3.23, 3.87], "uncorrected_energy_eV": [0.0, 0.16, 0.68, 1.84, 2.54, 1.73, 1.55], "lengths_angstrom": {"Si93–Si102": [2.41, 2.41, 2.43, 2.47, 2.63, 2.98, 3.14], "Si93–H235": [3.21, 2.93, 2.52, 1.9, 1.61, 1.69, 1.7], "Si102–H235": [4.23, 3.71, 3.15, 2.61, 2.12, 1.61, 1.6], "Si103–H235": [1.48, 1.49, 1.5, 1.57, 1.99, 2.73, 3.06]}}, "r²SCAN": {"distance_along_it_angstrom": [0.0, 0.64, 1.27, 1.81, 2.46, 3.21, 3.89], "uncorrected_energy_eV": [0.0, 0.16, 0.76, 1.64, 2.43, 1.68, 1.48], "lengths_angstrom": {"Si93–Si102": [2.41, 2.41, 2.43, 2.46, 2.63, 2.97, 3.14], "Si93–H235": [3.21, 2.94, 2.46, 1.96, 1.62, 1.69, 1.7], "Si102–H235": [4.23, 3.7, 3.09, 2.66, 2.1, 1.61, 1.6], "Si103–H235": [1.48, 1.49, 1.5, 1.55, 2.02, 2.72, 3.07]}}}, "hydrogen's_vibrations_in_r²SCAN": {"moving_atoms_with_all_others_held": ["H235"], "harmonic_modes_per_cm": {"start": [582, 618, 2190], "top": ["988i", 710, 1512], "end": [689, 900, 1674]}, "zero_point_energy_to_add_eV": {"barrier": {"H": -0.072, "D": -0.051}, "reverse_barrier": {"H": -0.065, "D": -0.046}, "reaction_energy": {"H": -0.008, "D": -0.006}}}, "rates": {"about": "Estimates as (kT/h) exp(−barrier/kT), with any zero-point term above, and with no entropy or tunnelling. They are for atoms that already lie as at that end, so the supply of a reactant isn't in them. A barrier under 0.15 eV has none, nor has a path with no top between its ends, or an end that is held or that lies over a dip. The isotope ratio is from the harmonic partition functions of the modes above. An error of 0.1 eV is a factor of 18 at 125 °C, and of 6 at 400 °C.", "forward at 125 °C": {"log10_per_second": {"HSE06": -18.3, "HISS": -21.9, "r²SCAN": -16.9, "RPBE": -15.0}, "spread_in_decades": 6.9, "rate_over_that_with_D_for_every_moving_H": 2.1}, "forward at 400 °C": {"log10_per_second": {"HSE06": -5.3, "HISS": -7.4, "r²SCAN": -4.5, "RPBE": -3.4}, "spread_in_decades": 4.0, "rate_over_that_with_D_for_every_moving_H": 1.7}, "reverse at 125 °C": {"log10_per_second": {"HSE06": 1.2, "HISS": -0.4, "r²SCAN": 1.8, "RPBE": 3.4}, "spread_in_decades": 3.8, "rate_over_that_with_D_for_every_moving_H": 1.9}, "reverse at 400 °C": {"log10_per_second": {"HSE06": 6.2, "HISS": 5.2, "r²SCAN": 6.6, "RPBE": 7.5}, "spread_in_decades": 2.3, "rate_over_that_with_D_for_every_moving_H": 1.6}}, "electrons_in_HSE06": {"gap of Si, eV": 1.13, "start": {"iao_charges": {"H235": -0.05, "Si103": 0.06, "Si93": -0.1, "Si102": 1.09}}, "top": {"iao_charges": {"H235": 0.05, "Si103": -0.24, "Si93": 0.03, "Si102": 1.12}, "localised orbitals over the valence edge of Si": [{"eV": -0.04, "spin": "both", "filling": 1.0, "largest_shares": {"Si103": 0.34, "H235": 0.06, "Si93": 0.06, "Si92": 0.05}}]}, "end": {"iao_charges": {"H235": -0.17, "Si103": -0.25, "Si93": 0.2, "Si102": 1.27}, "localised orbitals over the valence edge of Si": [{"eV": -0.12, "spin": "both", "filling": 1.0, "largest_shares": {"Si103": 0.39, "Si93": 0.07, "Si104": 0.06}}]}}, "ends_in_HSE06": {"start": [{"atom": "H235", "bonds_angstrom": {"Si103": 1.483}}, {"atom": "Si103", "bonds_angstrom": {"H235": 1.483, "Si92": 2.338, "Si93": 2.344, "Si104": 2.385}, "bond_angles_degrees": [106.1, 106.2, 106.4, 111.8, 111.8, 113.9]}, {"atom": "Si93", "bonds_angstrom": {"Si103": 2.344, "Si85": 2.377, "Si88": 2.378, "Si102": 2.407}, "bond_angles_degrees": [95.8, 101.7, 105.7, 114.4, 116.4, 118.2]}, {"atom": "Si102", "bonds_angstrom": {"O113": 1.605, "O106": 1.65, "Si94": 2.34, "Si93": 2.407}, "bond_angles_degrees": [101.4, 103.4, 105.3, 105.5, 114.2, 127.6]}], "end": [{"atom": "H235", "bonds_angstrom": {"Si102": 1.605, "Si93": 1.703}, "bond_angles_degrees": [142.8]}, {"atom": "Si103", "bonds_angstrom": {"Si93": 2.308, "Si92": 2.35, "Si104": 2.402}, "bond_angles_degrees": [95.0, 97.9, 100.1]}, {"atom": "Si93", "bonds_angstrom": {"H235": 1.703, "Si103": 2.308, "Si88": 2.341, "Si85": 2.364}, "bond_angles_degrees": [95.9, 98.2, 108.1, 111.3, 112.3, 126.8]}, {"atom": "Si102", "bonds_angstrom": {"O113": 1.577, "H235": 1.605, "O106": 1.618, "Si94": 2.305}, "bond_angles_degrees": [103.0, 105.7, 107.0, 108.2, 111.0, 121.3]}]}, "near_atoms_in_HSE06_angstrom": {"start": {"H235": [-1.35, 1.38, 1.07], "Si93": [0.02, -0.06, -1.44], "Si103": [-0.96, 1.74, -0.31], "Si102": [1.77, -1.17, -0.22], "O106": [2.77, 0.07, 0.21], "O113": [1.62, -2.08, 1.09], "Si104": [0.74, 3.41, -0.12], "Si85": [-1.44, -1.39, -2.77], "Si88": [1.26, 1.27, -2.97], "O112": [-1.24, -3.32, 1.1], "O115": [1.05, 3.4, 1.49], "O183": [1.74, -0.49, 3.45], "Si99": [3.8, 1.17, -0.44], "Si96": [2.49, 2.69, -1.59], "O135": [-2.25, 0.92, 3.25], "Si92": [-2.73, 2.74, -1.47], "Si94": [2.72, -2.69, -1.73], "Hf214": [2.24, -2.41, 2.95], "Si191": [-2.34, -0.51, 4.0], "Si74": [-2.76, -0.01, -4.18], "Si79": [-0.1, 2.7, -4.25], "Si87": [-1.42, 4.11, -2.87], "Si81": [4.07, -1.38, -3.09], "Si127": [-3.07, 2.25, 3.72], "O209": [-2.44, 3.6, 3.06], "Si97": [4.17, -3.95, -0.43], "O107": [5.2, -2.87, 0.32]}, "top, those over 0.1 Å from the start": {"H235": [0.0, 0.0, 0.0], "Si93": [-0.08, 0.1, -1.61], "Si103": [-1.05, 1.69, -0.07], "Si88": [1.35, 1.31, -3.02]}, "end, those over 0.1 Å from the start": {"H235": [0.5, -0.81, -0.61], "Si93": [-0.31, 0.28, -1.64], "Si103": [-1.14, 1.71, -0.03], "Si102": [1.96, -1.3, -0.17], "O113": [1.81, -2.19, 1.12], "Si104": [0.63, 3.34, -0.11], "Si85": [-1.52, -1.37, -2.83], "Hf214": [2.31, -2.45, 3.03]}}, "other_routes_in_r²SCAN": ["Its top lies 0.00 eV over the given one's.", "Its top lies 0.19 eV over the given one's."], "run_times": ["r²SCAN relaxation in our DFT code (234 atoms): 97 s on 16 vCPUs (AMD EPYC).", "r²SCAN single point with a search for lower states in our DFT code, 5 runs (234 atoms): 191 to 799 s each on 16 vCPUs (AMD EPYC, Intel Xeon).", "sketches of the reaction's routes from a model of springs: 5 s on 2 vCPUs (AMD EPYC).", "searches for saddles and their ends with a learned potential, and not DFT (234 atoms): 27 s on one shared H100.", "r²SCAN single point in our DFT code, 4 runs (234 atoms): 47 to 121 s each on 16 vCPUs (AMD EPYC 9755, AMD EPYC 9R45).", "r²SCAN relaxation of a reaction's end in our DFT code, 8 runs (234 atoms): 105 to 590 s each on 16 vCPUs (AMD EPYC, AMD EPYC 9755, Intel Xeon).", "r²SCAN elastic band in our DFT code, 3 runs (234 atoms): 856 to 1,612 s each on 16 vCPUs (Intel Xeon).", "HSE06 relaxation in our DFT code (234 atoms): 419 s on 16 vCPUs (AMD EPYC).", "HSE06 single point with a search for lower states in our DFT code (234 atoms): 46 s on one H200.", "HSE06 relaxation of a reaction's end in our DFT code, 2 runs (234 atoms): 397 to 912 s each on 16 vCPUs (Intel Xeon).", "HSE06 elastic band in our DFT code (234 atoms): 3,516 s on 32 vCPUs (AMD EPYC 9755).", "HSE06 single point with a search for lower states in our DFT code, 4 runs (234 atoms): 47 to 62 s each on one H100.", "HISS single point with a search for lower states in our DFT code, 5 runs (234 atoms): 66 to 94 s each on one H100.", "RPBE single point with a search for lower states in our DFT code, 5 runs (234 atoms): 123 to 215 s each on 16 vCPUs (AMD EPYC, Intel Xeon).", "r²SCAN displacements of hydrogen in our DFT code, 3 runs (234 atoms): 193 to 270 s each on 16 vCPUs (AMD EPYC, Intel Xeon)."]}